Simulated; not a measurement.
{"property": "core-level binding energies and their shifts (XPS)", "surface": "bare monoclinic HfO₂(-111)", "species": "Cl2 (chlorine), adsorbed whole. 1 of its Cl is bonded to 1 Hf of the surface.", "structure_from": "r²SCAN+rVV10 in our DFT code relaxed it, after a search with a learned potential. It's the lowest structure found in which the adsorbate stays whole, but the search also met a lower product of a reaction. In that functional it lies at -0.76 eV from the clean slab and the free adsorbate.", "series": ["Core levels after adsorption of the halogens on bare monoclinic HfO₂(-111), changing the halogen", "Core levels after adsorption of chlorinating gases on bare monoclinic HfO₂(-111), changing the gas", "Core levels after adsorption of Cl2 on bare oxides, changing the oxide", "Core levels after adsorption of Cl2 on monoclinic HfO₂(-111), changing how the surface is ended"], "slab": "The slab was cut from the bulk crystal, with 3 trilayers, of which the lowest is held. Its back is bare and relaxed. Here its cell has 72 O, 36 Hf and 2 Cl in all, on 1.31 nm², which makes 0.76 of the added species per nm².", "definition": "A binding energy is the energy that takes one electron out of that atom's core shell, with the other electrons relaxed and the nuclei held, as in the main line of an X-ray photoelectron spectrum (XPS). It counts from the clean face's vacuum level, with the substrate's own lines held where they are on the clean face, as spectra are aligned in practice. A measured spectrum counts from the sample's Fermi level, and so lies several eV lower, so it's the distances between the lines here, the substrate's included, that compare with one. A shift is this line less the other, so that a positive one is a higher binding energy. Its initial-state part is the change in the depth of the shell's Kohn–Sham level without a hole, and its final-state part is the rest, which is negative where the hole is better screened. Satellites, multiplets and vibrations are left out.", "method": "Plane-wave PAW DFT in VASP 6.6.1, in r²SCAN, HSE06 and PBEsol, all on that one structure, with a cutoff of 450 eV, real-space projectors, Gaussian smearing of 0.05 eV, the Γ point, and the Coulomb kernel cut off across the vacuum. The PAW files are O, Hf_sv_GW and Cl_GW. Each energy is the difference of two self-consistent total energies, with and without the hole (ΔSCF). The hole is spherical and has no spin, and the rest of the core is frozen. The runs have no spin. The electron leaves the slab. Our own classical correction turns the thin slab, with a hole in every cell, into a thick solid with one hole. It treats the hole as a charge in a layered dielectric (after Komsa and Pasquarello, Phys. Rev. Lett. 110, 095505, 2013), whose permittivity is the slab's own answer to a field in r²SCAN. With a hole the bands' fillings are held, with few or no empty bands, so VASP's warnings of too few bands and of their order are expected. The energy is minimised until a step gains under 3 meV, or for at most 16 steps (twice, if those still gain over 30), in PBEsol from the ground state's orbitals, and then in each other functional from the last one's. That aims at the state which grows out of the ground state, though where the hole pulls an empty level down, electrons can drift into it. Charges are Bader's, from critic2, and count the hole's own. They're only a rough guide to a shift, since a hole makes its atom's basin swell, and the border between two atoms of one element moves easily. So a species' gain of Bader electrons overstates what the hole draws from the slab, most of all where its atom is bonded to the surface. A bond here is a distance within about 0.4 Å of the sum of two covalent radii.", "scale": "The calculation gives only differences, so each functional is made to match one measured line of each element, which no shift depends on: Cl 2p3/2 at 207.39 eV in HCl gas (as given by Beach, 1985); Hf 4f7/2 at 14.2 eV from the Fermi level in hafnium (as given by the X-Ray Data Booklet), with HSE06 made to match r²SCAN on HfCl4 gas instead; O 1s at 539.9 eV in H2O gas (as given by Ozaki et al., 2016). ", "known_errors": "Our lab check was on OH, water and small molecules on oxides, half of them on TiO₂. r²SCAN missed 14 measured shifts between two lines of one element in one sample by 0.30 eV on average, or 11% of their mean size (HSE06 by 0.31 eV and PBEsol by 0.29 eV), and by 1.1 at most, and had the right sign in 14 of the 14 of 0.2 eV or more. It missed 4 distances between lines of unlike elements by 0.34 eV on average, or 0.16% (HSE06 by 0.26 eV and PBEsol by 0.53 eV), and by 0.5 at most. That met our own marks. It had no case like this one, with such a species on this sort of substrate, so these values' errors may be larger. A transition metal's own line in a compound is less sure: r²SCAN missed 6 measured shifts of Ti, Cr, Fe and Co between gases by 0.45 eV on average, or 18% (HSE06 by 0.30 eV). The scale of Hf is set in a metallic crystal, and carries over to other materials less well. On such scales r²SCAN's binding energies of gases were off from measurements by -0.1 to +0.1 eV for Sn, -1.2 to -0.3 eV for Ti, -1.1 to -0.3 eV for Cr, +0.3 to +0.4 eV for Fe and +0.2 to +0.9 eV for Co (at most 0.3%), and no other element was tested. A distance between such a line and another element's has that error too, and shifts between like compounds should be surer. On the molecules by which we chose the PAW files, r²SCAN's shifts differed on average from those of all-electron PySCF, whose whole core relaxes, by 0.09 eV for Cl (3%; 7 molecules; 0.03 eV in the final-state part alone), 0.04 eV for Hf (2%; 3 molecules; 0.25 eV in the final-state part alone) and 0.03 eV for O (2%; 8 molecules; 0.05 eV in the final-state part alone). In tests on a few insulators and semiconductors, a line moved by 0.03 eV on average and 0.16 at most with the holes twice as far apart, at the same coverage (21 holes, in PBEsol); by 0.03 eV on average and 0.10 at most with a thicker slab (9 holes, in PBEsol); by 0.01 eV on average and 0.08 at most with a finer k-mesh (15 holes, in PBEsol); by 0.03 eV on average and 0.13 at most with a cutoff of 600 eV and exact projectors (9 holes, in r²SCAN). Between our thin slabs of one compound, the distance of the substrate's own lines from each other varies by up to about 0.4 eV (0.7 in SrTiO₃). No shift of a surface species from a free molecule was checked against measurements, and such a one also has the error of the face's vacuum level. The lines are for this coverage, and include the field of the species in the other cells. In three PBEsol tests outside metals, a quarter of the coverage moved a line by 0.14 to 0.37 eV, or 14 to 27% of the species' change to the vacuum level. A line also depends on its structure: bonds 0.02 Å shorter moved one molecule's Hf 4f by 0.22 eV.", "substrate": {"about": "Its own lines are of a hole on one atom near the clean slab's middle, which is only 4 Å under its outermost atoms, moved by their initial-state shifts to the mean of that element's atoms there.", "binding_energy_eV": {"Hf 4f7/2": {"r²SCAN": 21.57, "HSE06": 21.54, "PBEsol": 21.24}, "O 1s": {"r²SCAN": 535.48, "HSE06": 535.48, "PBEsol": 535.65}}, "standard_deviation_of_those_atoms'_levels_in_r²SCAN_eV": {"Hf": 0.1, "O": 0.33}, "electronic_permittivity_in_the_slab's_middle_in_r²SCAN": 4.5, "change_of_the_vacuum_level_from_the_clean_face's_in_r²SCAN_eV": -0.07}, "lines": [{"line": "Cl 2p3/2", "atom": "Cl1", "which_is": "Cl in Cl2, bonded to Cl, and to Hf of the surface", "atoms_like_it_with_itself": 1, "bond_lengths_ang": {"Cl": [2.06], "surface Hf": [2.65]}, "height_over_the_clean_face's_outermost_heavy_atom_ang": 1.2, "doubt": "Its energy was slow to settle, probably as electrons drifted into a level that the hole pulls down. So every functional's value may include some or all of that transfer, and a measured line may be split, or lie higher. ", "binding_energy_eV": {"r²SCAN": 206.32, "HSE06": 206.71, "PBEsol": 206.29}, "shifts": [{"from": "free Cl2's Cl bonded to Cl", "eV": {"r²SCAN": -1.6, "HSE06": -1.19, "PBEsol": -1.61}, "initial-state_part_in_r²SCAN_eV": 1.04, "final-state_part_in_r²SCAN_eV": -2.64}], "in_r²SCAN": {"bader_charge_without_and_with_the_hole_e": [-0.04, 0.28], "species'_gain_of_bader_electrons_with_the_hole": 0.55, "correction_for_the_hole's_images_already_included_eV": 2.35}}, {"line": "Cl 2p3/2", "atom": "Cl2", "which_is": "Cl in Cl2, bonded to Cl", "atoms_like_it_with_itself": 1, "bond_lengths_ang": {"Cl": [2.06]}, "height_over_the_clean_face's_outermost_heavy_atom_ang": 2.1, "doubt": "Its energy was slow to settle, probably as electrons drifted into a level that the hole pulls down. So every functional's value may include some or all of that transfer, and a measured line may be split, or lie higher. ", "binding_energy_eV": {"r²SCAN": 205.19, "HSE06": 205.52, "PBEsol": 205.17}, "shifts": [{"from": "free Cl2's Cl bonded to Cl", "eV": {"r²SCAN": -2.73, "HSE06": -2.37, "PBEsol": -2.74}, "initial-state_part_in_r²SCAN_eV": 0.04, "final-state_part_in_r²SCAN_eV": -2.77}], "in_r²SCAN": {"bader_charge_without_and_with_the_hole_e": [-0.07, 0.3], "species'_gain_of_bader_electrons_with_the_hole": 0.57, "correction_for_the_hole's_images_already_included_eV": 2.44}}, {"line": "Hf 4f7/2", "atom": "Hf3", "which_is": "surface Hf bonded to 6 O, and to Cl of the species", "atoms_like_it_with_itself": 1, "bond_lengths_ang": {"O": [2.04, 2.1, 2.1, 2.11, 2.14, 2.18], "species Cl": [2.65]}, "height_over_the_clean_face's_outermost_heavy_atom_ang": -1.4, "binding_energy_eV": {"r²SCAN": 21.62, "HSE06": 21.61, "PBEsol": 21.28}, "shifts": [{"from": "the substrate's own line", "eV": {"r²SCAN": 0.06, "HSE06": 0.07, "PBEsol": 0.04}, "initial-state_part_in_r²SCAN_eV": 0.01, "final-state_part_in_r²SCAN_eV": 0.05}], "in_r²SCAN": {"bader_charge_without_and_with_the_hole_e": [2.61, 2.74], "correction_for_the_hole's_images_already_included_eV": 2.21}}], "agreement_of_the_functionals": {"shifts_whose_sign_they_agree_on": 2, "shifts_whose_sign_they_disagree_on": 0, "other_shifts_within_0.1_eV_of_zero_in_one_or_more": 1, "their_mean_span": "0.28 eV, or 19% of the shifts' mean size"}, "clean_face's_top_atoms'_binding_energies_in_r²SCAN_eV": ["Hf bonded to 6 O, 1.4 Å deep: 21.67", "Hf bonded to 7 O, 1.4 Å deep: 21.33"], "structure": {"about": "In Å, with z along the outward normal. The atoms with lines are numbered, and the rest of the species and the slab's nearest atoms follow.", "cell_ang": [[11.87, 0.0, 0.0], [-4.945, 11.033, 0.0], [0.0, 0.0, 21.0]], "atoms": ["Cl1 0.00 0.00 0.00", "Cl2 -1.74 0.62 0.93", "Hf3 -0.30 -0.14 -2.63", "O -2.23 -0.68 -2.24", "O 0.94 1.39 -3.33", "O 0.15 -2.14 -3.13", "O -0.68 -0.23 -4.70", "O -1.44 1.65 -2.43", "O 1.63 -0.58 -1.72", "Hf 0.47 -2.07 -5.23", "Hf 0.64 1.38 -5.47", "Hf -3.44 1.07 -2.37", "Hf -0.22 3.31 -2.63", "O 1.75 -0.49 -5.39", "Hf 2.81 1.34 -2.10", "Hf 2.19 -2.63 -2.36"]}, "run_times": ["the ground state of a slab in VASP, in PBEsol and then r²SCAN and then HSE06, with its answer to a field (110 atoms): 3,542 s on 16 vCPUs (Intel Xeon).", "a core hole of a slab in VASP, in PBEsol and then r²SCAN and then HSE06, 3 runs (110 atoms): 1,648 to 2,763 s each on 16 vCPUs (AMD EPYC)."]}